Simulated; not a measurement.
{"formula": "Cd4BeSe5", "space_group": "I-4", "property": "point defect", "of": {"defect": "Li on Be's site"}, "method": {"name": "r²SCAN+rVV10 supercell at one k-point, searched from several starting structures in PBEsol, corrected for its size, and set against HSE06's band edges", "program": "VASP 6.6.1, with our DFT code for the band edges and the permittivity, and pydefect 0.10.1 for the correction", "known_error": "Twenty-four acceptors' levels were 0.26 eV from measured ones on average, and mostly too deep; formation energies were 0.5 eV off for Schottky and Frenkel pairs, nearly all in halides, and a like calculation of neutral oxygen vacancies was 0.8 eV off."}, "notes": ["Charges from +1 to −1 were calculated, in a supercell of 50 atoms whose images lie 11.0 Å apart. There, at one mean-value k-point, away from Γ, VASP relaxed eight defect structures with PBEsol, and then, with r²SCAN+rVV10, the best at each charge that the defect held. A relaxation stops, often at its first step in the second functional, once it is predicted to gain under 4 meV more in the first or 8 meV in the second, and that gain is counted. One that runs out of steps may have up to 50 meV left. The size correction (after Kumagai and Oba) uses a static permittivity of 9.7 to 9.8 by axis.", "Only the nearest neighbours are listed, so longer bonds may be left out.", "The remaining notes are on the crystal's structure and ground state.", "The gap in r²SCAN+rVV10 is typically 20 to 30% too narrow, by our tests."], "values": {"host_band_gap_eV": 1.97, "stable_charges": [0, -1], "transition_levels": [{"charges": "0/-1", "above_valence_band_eV": 0.09, "below_conduction_band_eV": 1.88, "kind": "shallow acceptor"}], "formation_energy_with_fermi_level_at_valence_band_top_eV": {"+1": 1.36, "0": 1.26, "-1": 1.35}, "formation_energy_with_fermi_level_in_mid_gap_eV": 0.36, "growth_for_these_energies": {"favours_the_defect": "most", "chemical_potentials_from_elements_at_0_K_eV": {"Li": -2.13, "Be": -1.89}, "in_equilibrium_with": ["the phases into which the crystal would decompose, in its place", "elemental Se", "solid BeSe from the Materials Project", "solid Li₂Se from the Materials Project"]}}, "structure": {"cell": {"a": 9.291, "c": 5.929}, "sites": [["Cd", "8g", 0.1036, 0.2903, 0.4995], ["Be", "2a", 0, 0, 0], ["Se", "2c", 0, 0.5, 0.25], ["Se", "8g", 0.085, 0.8198, 0.7844]], "relaxed_in": "r²SCAN+rVV10", "starting_structure": "a calculated one, made by putting other elements into a structure from the Materials Project or the Crystallography Open Database and relaxing it with the learned potential PET-OMat"}, "ground_state": {"method": "r²SCAN+rVV10", "program": "our DFT code", "energy_above_hull_meV_per_atom": 15, "magnetic_order": "none"}, "notes_on_the_results": {"notes": ["Aligned by the mean electrostatic potential, HSE06's valence-band top lies 0.28 eV below r²SCAN+rVV10's, and its conduction-band bottom 0.22 eV above r²SCAN+rVV10's, whose gap is 1.47 eV with the supercell's settings. Unless it is said below, a deep level stays put while those edges move, so its depth changes by that edge's shift.", "The level (0/−1) is shallow: no deeper state of its hole was found by a search that began in PBEsol, and a hydrogen-like model with a calculated band mass of 0.62 free-electron masses binds it by roughly 0.089 eV. No positive state was found to be stable in the gap (though the crossing (+1/−1) lies only 0.01 eV inside the valence band).", "At a charge of −1, it has 4 Se at 2.44 Å, where Be had 4 Se at 2.25 Å.", "At a charge of +1 it or the atoms near it can rearrange, but the best such structure that was found misses being stable by 0.10 eV where it comes nearest: it has 4 Se at 2.33 to 2.48 Å, where Be had 4 Se at 2.25 Å, and lies 0.5 Å off the site, and 2 Se atoms have moved 0.6 to 0.8 Å off their sites, and two Se have formed a bond of 2.42 Å.", "These energies put the crystal 15 meV per atom above its competing phases of other formulas, which is within the functional's error, so it is taken as level with them, which narrows the chemical potentials' range or fixes them.", "With the Fermi level less than 0.62 eV below the conduction-band bottom its energy is below zero, so it would form until it had pushed the Fermi level back."]}, "run_times": {"this_property": ["Our DFT code, r²SCAN single point, 2 runs (10 atoms): 8 s (32 k-points) and 23 s (160 k-points) on 4 vCPUs (AMD EPYC).", "Our DFT code, r²SCAN single point with band energies, 2 runs (10 atoms, 32 k-points): 9 s (bands at 3 k-points) and 19 s (bands at 42 k-points) on 4 vCPUs (AMD EPYC).", "Our DFT code, HSE06 single point (10 atoms, 45 k-points): 55 s on 16 vCPUs (AMD EPYC).", "Our DFT code, r²SCAN single point with band energies (10 atoms, 5×5×5 k-mesh, bands at 4 k-points): 18 s on 4 vCPUs (AMD EPYC).", "Our DFT code, r²SCAN DFPT Γ-point phonons, permittivity and Born charges with their ground state (10 atoms, 81 k-points, 192-point k-mesh for the density and further k-points of its own for the field's response): 1.8 min on 16 vCPUs (AMD EPYC).", "pydefect, finite-size charge corrections, 7 runs: 2 to 4 s each on 4 vCPUs (AMD EPYC), summing to 21 s.", "Its runs, timed or not, include those on the perfect crystal, and any on an element, but not those behind its hull of competing phases."]}}